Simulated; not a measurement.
{"formula": "Mg5Te4S", "space_group": "I-4m2", "property": "large polarons", "method": {"name": "r²SCAN+rVV10, by Fröhlich's model and Feynman's solution of it, from the band masses, the Born charges and the vibrations at Γ, with the response to a field in r²SCAN", "program": "dft", "known_error": "In our tests on six simple semiconductors and halides, the electrons' coupling lay within 20% of the value that follows from measurements in five (listed by Devreese, arXiv:cond-mat/0004497) and was half of it in CuCl (whose measured phonon we took from memory), and holes, edges of d or f bands and compounds of Pb, Bi or Po weren't tested."}, "notes": ["Spin–orbit coupling is left out. Where an edge is made of the levels of Te, other than s levels, it can change that carrier's mass severalfold, and the other values change with the mass.", "Masses are in electron masses, at the polar phonons' energy from each band edge, and α is the Fröhlich coupling. The model leaves out short-range forces, which can trap a carrier whatever its α.", "The remaining notes are on the crystal's structure and ground state.", "The gap in r²SCAN+rVV10 is typically 20 to 30% too narrow, by our tests.", "With spin–orbit coupling a gap in r²SCAN+rVV10 is usually too narrow, so it needn't be nearer the real one than the gap without."], "structure": {"cell": {"a": 4.467, "c": 30.93}, "sites": [["Mg", "2a", 0, 0, 0], ["Mg", "4e", 0, 0, 0.2126], ["Mg", "4e", 0, 0, 0.3932], ["Te", "4f", 0, 0.5, 0.0534], ["Te", "4f", 0, 0.5, 0.6599], ["S", "2c", 0, 0.5, 0.25]], "relaxed_in": "r²SCAN+rVV10", "starting_structure": "a calculated one, made by putting other elements into a structure from the Materials Project or the Crystallography Open Database and relaxing it with the learned potential PET-OMat"}, "values": {"electron_frohlich_coupling": 0.682, "electron_polaron_binding_meV": 27, "electron_polaron_mass_m_e": 0.33, "hole_frohlich_coupling": 1.36, "hole_polaron_binding_meV": 54, "hole_polaron_mass_m_e": null, "mean_longitudinal_polar_phonon_meV": 39}, "ground_state": {"method": "r²SCAN+rVV10", "program": "dft", "energy_above_hull_meV_per_atom": 38, "magnetic_order": "none"}, "notes_on_the_results": {"notes": ["ε∞ is 4.83 and ε₀ is 7.25, and 1/ε∞ − 1/ε₀, as a mean over directions, is 0.0690. The longitudinal polar modes that screen most lie between 34 and 42 meV.", "Electrons, at Γ: the conductivity mass is 0.29, and α uses ⟨√m⟩² = 0.28. Summed over the polar modes, α is 0.68, and with a mean phonon of 39 meV the length √(ħ/2mω) is 18.6 Å. The polaron is bound by 27.0 meV, and its mass is 0.33.", "Holes, at Γ: the conductivity mass is 0.89, and α uses ⟨√m⟩² = 1.1, over 2 bands. Summed over the polar modes, α is 1.36, and with a mean phonon of 39 meV the length √(ħ/2mω) is 9.3 Å. The polaron is bound by 54.4 meV, and its mass is 1.2. With the band's anisotropy, the coupling adds to the polaron's mass, to first order, as α = 1.77 would in a round band. By direction and band, the masses run from about 0.19 to 11 or more, so one mass stands for them only roughly. The band is no ellipsoid, and by a rough estimate its warping could change the polaron's mass by over a fifth. So the polaron's mass counts as no value.", "Each band within 0.12 eV of an edge is calculated out to 0.4 Å⁻¹ from it, and interpolated smoothly between the calculated directions. The conductivity mass is from the carriers' mean squared speed in those bands, by Boltzmann's weights. Their kT is set to two fifths of the phonons' energy, so that a parabolic band's current would be carried at that energy.", "For the coupling and the range of masses, a band is taken as a parabola in each direction, which understates α and the polaron's mass where it flattens further out. Where it doesn't reach the phonons' energy, the parabola is fitted where it comes nearest to that, and is rough. In the coupling, a split-off band counts by its Boltzmann factor at 300 K, or is left out if it's over 0.04 eV away and flat in some direction. A polaron's mass is the conductivity mass times the factor that Feynman's whole solution gives for the ellipsoid that best fits its band."]}, "run_times": {"this_property": ["r²SCAN+rVV10 finite-difference Γ-point phonons with their ground state (10 atoms, 49 k-points): 68 s on 16 vCPUs (AMD EPYC).", "r²SCAN DFPT permittivity and Born charges with their ground state (10 atoms, 49 k-points, further k-points of its own for the field's response): 19 s on 16 vCPUs (AMD EPYC).", "r²SCAN+rVV10 single point with band energies (10 atoms, 25 k-points, bands at 49 k-points): 10 s on 16 vCPUs (AMD EPYC).", "r²SCAN+rVV10 single point with band energies (10 atoms, 25 k-points, bands at 169 k-points): 52 s on 4 vCPUs (Intel Xeon).", "Together these used 29 vCPU-minutes."]}}